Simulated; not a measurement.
{"material": "amorphous Si₅₁H₃₁N₁₈ at 1.991 g/cm³", "family": "covalent amorphous films", "design": {"base": "Si", "second": "N", "second_percent": 18, "third": "H", "third_percent": 31, "fourth": null, "fourth_percent": 0, "packing": 85}, "nominal_atomic_percent": {"H": 31.0, "N": 18.0, "Si": 51.0}, "method": "One cell of this glass, which learned potentials quenched from the melt and DFT then relaxed. One cell's values scatter about the glass's. Springs hindered gas molecules from forming while it was hot, and where there is Si they also hinder any O from bonding to C or H. The density is an input. So fast a quench leaves far more dangling bonds than a real film has, and the composition may really crystallise or unmix. VASP then calculated the cells in r²SCAN+rVV10 at one k-point, without spin. A cell counts as relaxed if no force is over 0.15 eV/Å. A learned potential proposes how the ions follow a strain or a field, and directions in which it slides are pinned. That can leave one cell's modulus a fifth too high. The moduli are Voigt's averages, an upper bound. Neighbours are counted within 0.4 Å of the sum of their covalent radii but not across four-membered rings, and their means are over the atoms other than hydrogen. The mean bond length averages each kind of bond's median, and leaves out bonds to hydrogen. The formation energy is from the elements' crystals and molecules, whose runs had their own cutoff and k-meshes, with no correction. The electrons' responses are plain r²SCAN's. The spectrum is of independent electrons on a finer mesh, with the empty bands raised by HSE06's shift. The index is at 633 nm, from ε∞ in a finite field, with that spectrum's dispersion. A defect's absorption can pull a cell's index below √ε∞.", "check_against_measurements": {"summary": "Against measurements on deposited films, at their measured densities, this method's mean error, and its root-mean-square error in a change, were: Young's modulus 15% high and 31% (9 cases, and 4 with no value); index 31% high and 76% (10 cases, and 7 with no value); dielectric constant κ 4% low and 23% (13 cases, and 1 with no value). Over amorphous materials of all sorts, they were 1% high and 2% for 50 bond lengths, and 1% high and 13% for 53 coordination numbers. The index did no better than predicting no change. No formation energy or thermal conductivity was compared.", "properties": {"Young's modulus": {"bar": "missed, with an error in a change of 31%, against a bar of 22% and 143% for predicting no change", "least_change_taken_as_resolved": "37%"}, "dielectric constant κ": {"bar": "missed, with an error in a change of 23%, against a bar of 15% and 40% for predicting no change", "least_change_taken_as_resolved": "27%"}, "mean bond length": {"bar": "missed, with an error in a change of 2.7% among films, against a bar of 2% and 22% for predicting no change", "least_change_taken_as_resolved": "4%"}, "mean coordination number": {"bar": "missed, with an error in a change of 13% (15% among films), against a bar of 10% and 69% for predicting no change", "least_change_taken_as_resolved": "17%"}}, "failed": {"refractive index": "an error in a change of 76%, against a bar of 3.5% and 18% for predicting no change"}}, "atoms_in_the_cell": {"H": 39, "N": 23, "Si": 65}, "density_g_per_cm3": 1.991, "youngs_modulus_gpa": 81.445, "mean_coordination": 3.716, "mean_bond_length_angstrom": 2.111, "formation_energy_ev_per_atom": -0.194, "pressure_gpa": -2.763, "bulk_modulus_gpa": 46.868, "shear_modulus_gpa": 33.644, "hse06_gap_between_levels_at_gamma_ev": 1.246, "failures": ["It gave no response to a field. Its ε∞ was very uneven or far too large, as a level in the gap can make it, and is left out."], "structure_from_the_learned_potential": {"cubic_cell_side_angstrom": 12.218, "positions_angstrom": {"H": [[1.777, 11.725, 1.836], [2.668, 6.487, 12.171], [0.476, 5.954, 3.533], [4.983, 0.456, 11.876], [8.352, 5.439, 6.79], [0.485, 8.324, 7.268], [3.219, 4.786, 10.597], [5.514, 6.616, 3.934], [11.669, 4.423, 7.376], [4.322, 11.29, 1.188], [5.946, 4.971, 7.76], [7.021, 3.613, 9.411], [0.309, 7.178, 10.494], [5.318, 1.485, 4.776], [3.203, 4.115, 7.683], [11.362, 0.448, 7.624], [3.06, 5.301, 2.358], [0.717, 3.81, 10.189], [4.432, 5.493, 5.754], [4.465, 10.576, 10.761], [5.273, 2.606, 10.93], [0.868, 6.314, 7.731], [5.194, 1.928, 1.144], [0.902, 9.105, 3.108], [0.805, 0.566, 3.736], [11.586, 6.282, 5.829], [11.903, 6.946, 2.27], [0.306, 10.728, 4.82], [4.608, 3.722, 9.237], [0.995, 4.43, 1.409], [3.041, 7.588, 6.972], [7.577, 0.562, 0.857], [10.983, 8.234, 4.272], [1.849, 8.836, 11.102], [2.714, 2.616, 8.233], [2.207, 7.501, 1.869], [11.47, 9.847, 9.443], [10.709, 7.376, 7.642], [1.108, 4.575, 11.964]], "N": [[0.513, 2.056, 6.278], [5.88, 2.321, 7.401], [2.779, 4.812, 3.202], [0.885, 8.883, 6.525], [3.923, 0.338, 6.637], [11.535, 7.378, 10.51], [1.426, 4.768, 5.613], [0.892, 1.364, 9.193], [1.336, 11.593, 7.079], [2.054, 11.373, 10.739], [2.362, 7.385, 4.487], [4.204, 0.637, 9.413], [1.427, 4.078, 0.563], [2.232, 2.044, 2.112], [2.959, 2.522, 4.781], [2.745, 1.808, 11.433], [3.558, 10.313, 8.377], [3.382, 12.179, 3.88], [0.297, 1.589, 11.741], [3.475, 9.522, 2.857], [5.728, 10.686, 4.339], [2.565, 3.344, 7.552], [3.217, 9.935, 5.599]], "Si": [[7.689, 7.992, 8.136], [1.754, 5.736, 4.23], [2.192, 8.377, 3.063], [3.56, 11.252, 9.818], [12.133, 2.563, 10.061], [9.463, 2.209, 7.262], [1.876, 3.143, 6.006], [5.377, 3.091, 2.054], [11.564, 9.733, 0.573], [10.797, 7.55, 1.492], [3.986, 10.558, 4.136], [5.455, 4.99, 0.715], [8.921, 10.437, 4.814], [6.885, 9.932, 9.295], [10.153, 10.502, 6.905], [6.944, 11.589, 7.713], [1.764, 10.05, 11.972], [3.801, 5.843, 11.46], [8.045, 11.421, 1.244], [7.322, 2.538, 6.302], [0.223, 10.46, 6.279], [0.552, 0.84, 7.554], [9.654, 8.202, 6.986], [6.664, 10.18, 5.78], [1.54, 0.777, 10.687], [5.604, 8.621, 0.226], [11.137, 2.103, 5.436], [10.427, 11.622, 1.664], [3.197, 3.152, 3.162], [9.835, 2.904, 1.289], [10.11, 0.358, 4.056], [9.161, 0.034, 8.179], [8.839, 4.713, 3.698], [7.741, 2.986, 2.551], [4.81, 9.062, 8.579], [8.796, 6.895, 2.725], [3.931, 1.105, 5.072], [3.795, 9.897, 1.166], [8.771, 8.185, 11.078], [0.24, 5.464, 6.69], [6.854, 6.843, 1.261], [4.965, 7.57, 10.425], [4.382, 1.45, 10.97], [7.15, 6.812, 10.014], [5.899, 8.161, 6.689], [9.594, 4.373, 11.576], [2.411, 8.39, 5.908], [9.523, 8.211, 4.59], [7.126, 11.425, 3.519], [7.568, 4.835, 5.668], [1.744, 2.416, 0.492], [5.664, 6.225, 5.36], [7.896, 1.328, 4.204], [2.994, 11.094, 6.917], [7.429, 5.258, 11.709], [2.024, 0.49, 2.911], [9.161, 0.783, 10.507], [7.373, 9.943, 11.7], [10.897, 9.018, 10.548], [10.442, 6.591, 11.648], [5.868, 3.681, 8.483], [10.773, 1.075, 0.06], [5.113, 0.799, 7.858], [10.911, 3.562, 3.465], [9.874, 2.864, 9.64]]}}, "structure_relaxed_by_dft": {"cubic_cell_side_angstrom": 12.218, "positions_angstrom": {"H": [[1.755, 11.739, 1.837], [2.719, 6.459, 0.014], [0.538, 5.939, 3.444], [4.967, 0.38, 11.899], [8.315, 5.437, 6.783], [0.424, 8.295, 7.218], [3.205, 4.775, 10.582], [5.488, 6.634, 3.923], [11.407, 4.487, 7.057], [4.328, 11.305, 1.212], [5.678, 4.975, 7.699], [6.994, 3.783, 9.309], [0.329, 7.214, 10.456], [5.329, 1.463, 4.779], [3.087, 4.211, 7.741], [11.376, 0.471, 7.672], [3.278, 5.358, 2.442], [0.775, 3.811, 10.207], [4.404, 5.475, 5.735], [4.481, 10.521, 10.783], [5.335, 2.572, 10.996], [0.757, 6.168, 7.757], [5.193, 1.815, 1.2], [0.867, 9.159, 3.168], [0.78, 0.604, 3.739], [11.727, 6.472, 5.696], [11.903, 7.017, 2.418], [0.3, 10.739, 4.811], [4.585, 3.595, 9.285], [1.169, 4.507, 1.439], [3.033, 7.553, 6.969], [7.525, 0.582, 0.849], [10.975, 8.28, 4.246], [1.854, 8.811, 11.118], [2.526, 2.739, 8.326], [2.116, 7.551, 1.854], [11.513, 9.912, 9.504], [10.735, 7.35, 7.637], [1.138, 4.626, 11.982]], "N": [[0.525, 2.069, 6.289], [5.907, 2.297, 7.408], [2.874, 4.835, 3.214], [0.88, 8.888, 6.533], [3.919, 0.335, 6.649], [11.547, 7.394, 10.495], [1.414, 4.772, 5.571], [0.951, 1.376, 9.198], [1.333, 11.585, 7.081], [2.08, 11.366, 10.773], [2.35, 7.4, 4.477], [4.242, 0.619, 9.439], [1.453, 4.094, 0.559], [2.249, 2.062, 2.125], [2.976, 2.531, 4.785], [2.777, 1.802, 11.458], [3.562, 10.303, 8.386], [3.349, 12.183, 3.902], [0.314, 1.598, 11.735], [3.445, 9.532, 2.863], [5.698, 10.709, 4.347], [2.628, 3.339, 7.52], [3.2, 9.932, 5.609]], "Si": [[7.705, 7.998, 8.101], [1.787, 5.744, 4.195], [2.141, 8.41, 3.068], [3.588, 11.233, 9.84], [12.178, 2.575, 10.049], [9.476, 2.155, 7.274], [1.882, 3.162, 6.0], [5.38, 3.029, 2.051], [11.558, 9.729, 0.604], [10.839, 7.528, 1.524], [3.959, 10.562, 4.145], [5.491, 4.899, 0.661], [8.866, 10.411, 4.831], [6.888, 9.878, 9.312], [10.142, 10.506, 6.878], [6.927, 11.535, 7.725], [1.77, 10.029, 11.986], [3.819, 5.808, 11.463], [8.011, 11.442, 1.226], [7.347, 2.525, 6.312], [0.222, 10.463, 6.271], [0.57, 0.839, 7.569], [9.688, 8.18, 6.966], [6.63, 10.166, 5.782], [1.575, 0.775, 10.703], [5.578, 8.602, 0.258], [11.152, 2.071, 5.421], [10.405, 11.624, 1.653], [3.233, 3.159, 3.164], [9.833, 2.872, 1.28], [10.097, 0.377, 4.044], [9.14, 12.209, 8.204], [8.849, 4.707, 3.681], [7.739, 2.983, 2.54], [4.8, 9.028, 8.601], [8.808, 6.895, 2.716], [3.93, 1.102, 5.084], [3.796, 9.909, 1.182], [8.807, 8.196, 11.146], [0.172, 5.484, 6.572], [6.838, 6.805, 1.275], [4.971, 7.56, 10.446], [4.418, 1.426, 11.009], [7.206, 6.875, 10.036], [5.886, 8.145, 6.69], [9.619, 4.384, 11.585], [2.401, 8.378, 5.915], [9.513, 8.208, 4.581], [7.107, 11.425, 3.527], [7.552, 4.824, 5.647], [1.765, 2.438, 0.496], [5.636, 6.213, 5.346], [7.897, 1.345, 4.202], [2.992, 11.086, 6.927], [7.458, 5.274, 11.686], [2.008, 0.51, 2.919], [9.132, 0.784, 10.518], [7.362, 9.911, 11.733], [10.912, 9.039, 10.565], [10.508, 6.591, 11.679], [5.787, 3.696, 8.444], [10.771, 1.045, 0.024], [5.123, 0.773, 7.87], [10.94, 3.564, 3.432], [9.911, 2.848, 9.644]]}}, "run_times": ["melt and quenches on learned NEPs in LAMMPS, and an anneal on PET-MAD-S 1.6, 6 runs (126 to 131 atoms): 3,219 to 3,418 s each on 4 vCPUs (Intel Xeon).", "r²SCAN+rVV10 relaxation in VASP, 6 runs (126 to 131 atoms): 584 to 1,334 s each on 16 vCPUs (AMD EPYC, Intel Xeon).", "r²SCAN response to a field in VASP, 4 runs (126 to 131 atoms): 783 to 2,327 s each on 16 vCPUs (AMD EPYC, Intel Xeon).", "r²SCAN+rVV10 force constants in VASP, 4 runs (126 to 131 atoms): 811 to 1,405 s each on 16 vCPUs (AMD EPYC, Intel Xeon).", "r²SCAN+rVV10 elastic constants in VASP, 6 runs (126 to 131 atoms): 827 to 1,881 s each on 16 vCPUs (AMD EPYC, Intel Xeon).", "HSE06 levels in VASP, 4 runs (126 to 131 atoms): 114 to 197 s each on 16 vCPUs (AMD EPYC).", "r²SCAN optical spectrum in VASP, 4 runs (126 to 131 atoms): 450 to 728 s each on 16 vCPUs (AMD EPYC, Intel Xeon).", "r²SCAN response to a field in VASP (again, by damped steps, as the Born charges had missed their sum rule) (126 atoms): 7,366 s on 16 vCPUs (AMD EPYC)."]}